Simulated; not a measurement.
{"formula": "Y2AuIn", "space_group": "P4/mmm", "property": "surface energy and work function", "of": {"face": "(1 0 2)", "termination": "Y, with AuIn at 0.10 Å beneath it as cut"}, "method": {"name": "r²SCAN on a slab", "program": "dft", "known_error": "In our r²SCAN tests, work functions were 0.2 eV too low on average and up to 0.7 (37 faces of 16 crystals), and five elements' mean surface energies within 21% of measurement; compounds' are untested."}, "notes": ["The surface stress is rough: in our test on one face of a metal, it went from 0.8 to 1.9 N/m with the mesh and the thickness.", "The slab is bare and stoichiometric. A learned potential (PET-OMat) chose its cut and starting positions, from which r²SCAN relaxed it. A reconstruction may have been missed, and no other thickness was tried.", "The values leave out spin–orbit coupling."], "structure": {"cell": {"a": 3.608, "c": 7.646}, "sites": [["Y", "2g", 0, 0, 0.231], ["Au", "1c", 0.5, 0.5, 0], ["In", "1d", 0.5, 0.5, 0.5]], "relaxed_in": "r²SCAN", "starting_structure": "a calculated one from the Alexandria database", "slab": {"atoms": 24, "thickness_A": 15.7, "surface_cell": {"a": 3.61, "b": 10.51, "gamma": 90.0}}}, "values": {"surface_energy_J_per_m2": 0.98, "work_function_eV": 3.54, "tensile_surface_stress_averaged_over_directions_N_per_m": 1.6, "outer_atoms_move_out_from_slab_middle_A": {"Y": 0.14}}, "ground_state": {"method": "r²SCAN", "program": "dft", "energy_above_hull_meV_per_atom": 27, "magnetic_order": "none"}, "notes_on_the_results": {"notes": ["The cut breaks 10.5 Y–Au (3.10 Å), 10.5 Y–In (3.28 Å), 7.9 Y–Y (3.53 to 3.61 Å), 2.6 Au–Au (3.61 Å) and 2.6 In–In (3.61 Å) bonds per nm², for the two new faces together."]}, "run_times": {"this_property": ["The learned potential PET-OMat, first guess at the structure, which DFT may not use (4 atoms): 12 s on 4 vCPUs (AMD EPYC).", "The learned potential PET-OMat, screening and relaxations of candidate slabs, 3 runs (at most 112 atoms): from 24 s (1 face) to 3.2 min (14 faces) on 16 vCPUs (AMD EPYC), summing to 4.5 min.", "r²SCAN relaxation in a fixed cell, 3 runs (cell with vacuum): from 29 s (16 atoms, 50 k-points, 4 steps) to 94 s (32 atoms, 30 k-points, 6 steps) on 16 vCPUs (Intel Xeon), summing to 3.4 min.", "r²SCAN relaxation in a fixed cell (8 atoms, 100 k-points, cell with vacuum, 4 steps): 31 s on 4 vCPUs (Intel Xeon).", "r²SCAN single point, 3 runs (cell with vacuum): from 43 s (16 atoms, 120 k-points) to 3.0 min (32 atoms, 60 k-points) on 16 vCPUs, summing to 4.4 min.", "r²SCAN single point, 5 runs: from 20 s (4 atoms, 2,025 k-points) to 54 s (4 atoms, 2,250 k-points) on 4 vCPUs (Intel Xeon), summing to 3.4 min.", "Together these used 3.6 vCPU-hours.", "These runs were for 4 cuts of its faces together."]}}